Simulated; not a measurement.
{"step": "CH3C(C)CC(CH3)CHO* + O* → CH3C(C)CC(CH3)CO* + OH*", "face": "Ru(10-11)", "about": "Part of a network of reactions for the thermal atomic layer deposition of Ru on itself. The slab was cut from the crystal at rev-vdW-DF2's lattice (a = 2.711, c = 4.276 Å), and is 6.5 Å thick, with its lowest 50% of atoms held. In rev-vdW-DF2 its surface energy is 10% above that of the lowest face that was tried, (0001). In rev-vdW-DF2's tests of this slab with Cl, CO and an adatom, a finer k-mesh than the energies' moved an energy of adsorption by up to 0.02 eV (1.0%), a wider cell (where the site was the same) by 0.008 eV (0.4%), and more held layers by 0.09 eV (4.8%), where the percentages are of those energies' mean size.", "method": "Plane-wave PAW DFT in our DFT code. rev-vdW-DF2 made the structures and vibrations, from starts that learned potentials proposed, and r²SCAN+rVV10, optB88-vdW and RPBE are single points on those structures. optB88-vdW is close kin to rev-vdW-DF2, so their agreement shows little, and RPBE has no dispersion, so it binds large fragments too weakly. A star marks what is adsorbed. Each fragment is alone in its cell on a clean face, where a film that grows is crowded and rough. Energies are electronic, with no zero-point energy unless they say so. The slab is Ru56, with its lowest 28 atoms held, in a cell of 0.93 nm² by 25 Å, with a dipole correction. Its k-mesh is 2×2 shifted for structures and 3×3 for energies, which are extrapolated from a Gaussian smearing of 0.2 eV. Each energy had a search for lower electronic states. rev-vdW-DF2's also tested for a magnet, and the other methods have spin only where it found one. Wavenumbers are with the slab held still, so by the reduced mass the stretch of a bond to one of its atoms is too low, by up to about half where that atom is much the lighter. Reactants and products are each at their lowest found, and apart, from runs that aren't among those timed here. Atoms count as bonded within 1.22 times the sum of their covalent radii plus 0.1 Å, and hollows of different stacking aren't told apart.", "search": "The learned potential PET-MAD began 18 scans and 40 guesses with the bonds half made, and refined the lowest, which it also tried at 24 other places. Another learned potential climbed from 32 copies of the lowest tops. DFT tried 2 of the lowest paths, and a lower one may exist. Moves between sites and conformers are taken to be faster than the step. One calculator jumped between all these structures, which is the likely cause of any warning on its trajectory's energy.", "known_errors": ["Against 15 barriers of small molecules on Ru, Rh, Ir and NiAl, derived from measurements (three are those of functionals that match molecular beams, one of them RPBE), the mean absolute error was 0.41 eV (46% of the mean size) in rev-vdW-DF2, 0.50 (55%) in r²SCAN+rVV10, 0.35 (39%) in optB88-vdW and 0.16 (18%) in RPBE. On average rev-vdW-DF2 put the 7 from the gas 0.56 eV (77%) too low, the 5 splittings on the surface 0.29 eV (31%) too low and the 3 recombinations 0.28 eV (22%) too high. In rev-vdW-DF2, 29 differences between them of over 0.2 eV (0.87 on average) were 58% off, and 86% had the right sign. So rev-vdW-DF2 missed our pass mark (0.2 eV and 25%, with differences under 50% off and 85% right in sign). RPBE met it. Trends between faces are barely tested. No measured case had a halogen, a precursor or a large ligand, or was on Mo or a silicide.", "A random 162 steps were searched again on PET-MAD alone, about three times as hard and from another seed. In rev-vdW-DF2 its top was over 0.1 eV lower (about 14% of a typical barrier) in 24, and that much higher in 11. Only 10 of the lower ones were converged saddles that lead to the products, and those were at most 0.5 eV lower.", "As a test of the program alone, VASP made r²SCAN+rVV10 single points on the same structures for 1099 steps of smaller fragments without spin. Its barriers differed from our DFT code's by a mean 0.004 eV (0.6% of their mean size), and by at most 0.03."], "outcome": "The top is a saddle that was converged on DFT's forces, with a negative curvature along its mode. DFT relaxations from its two sides gave the structures before and after it. Those could stop at 0.05 eV/Å, so either may be a shelf and no true minimum.", "top_above_the_reactants_eV": {"rev-vdW-DF2": 1.46, "r²SCAN+rVV10": 1.55, "optB88-vdW": 1.5, "RPBE": 1.5, "range": "0.09 eV, 6% of their mean size (0.09 eV without RPBE)"}, "reaction_energy_eV": {"rev-vdW-DF2": 0.09, "r²SCAN+rVV10": 0.05, "optB88-vdW": 0.07, "RPBE": 0.09, "range": "0.04 eV, of values near zero (0.04 eV without RPBE)", "signs": "agree"}, "rates": {"about": "By transition-state theory, at kT/h over the highest in free energy of the top and the two sides, with no tunnelling, diffusion or count of equivalent paths. Where two fragments meet, a constant is per site, and is to be multiplied by both coverages. The adsorbate's atoms vibrate harmonically on a rigid slab, with imaginary modes and those under 50 cm⁻¹ raised to that, which understates the entropy of what is loosely bound.", "°C": [200, 300, 400], "forward": {"rev-vdW-DF2_zero_point_change_to_the_top_eV": -0.13, "rev-vdW-DF2_prefactor_over_the_top_at_300_°C_per_s": "2.0e+13", "log10_rate_constant_per_s": {"rev-vdW-DF2": [-1.0, 1.6, 3.4], "r²SCAN+rVV10": [-1.9, 0.8, 2.7], "optB88-vdW": [-1.3, 1.3, 3.2], "RPBE": [-1.4, 1.3, 3.1], "range": [0.9, 0.8, 0.7], "range_without_RPBE": [0.9, 0.8, 0.7]}}, "backward": {"rev-vdW-DF2_zero_point_change_to_the_top_eV": -0.15, "rev-vdW-DF2_prefactor_over_the_top_at_300_°C_per_s": "6.5e+12", "log10_rate_constant_per_s": {"rev-vdW-DF2": [-0.3, 2.0, 3.7], "r²SCAN+rVV10": [-1.7, 0.9, 2.7], "optB88-vdW": [-0.8, 1.6, 3.3], "RPBE": [-0.7, 1.7, 3.4], "range": [1.4, 1.1, 1.0], "range_without_RPBE": [1.4, 1.1, 1.0]}}}, "in_rev-vdW-DF2": {"apart": {"CH3C(C)CC(CH3)CHO*": "C to 4 Ru; C to 1 Ru (×2); C to 3 Ru; C to 2 Ru; H to 1 Ru; O to 2 Ru", "O*": "O to 3 Ru", "CH3C(C)CC(CH3)CO*": "C to 4 Ru; C to 1 Ru (×2); C to 3 Ru; C to 2 Ru; O to 2 Ru", "OH*": "O to 3 Ru"}, "along_the_path": {"before": {"eV_against_the_top_on_the_structures_mesh": -0.94, "parting_C13–H14_Å": 1.11, "forming_H14–O16_Å": 2.29, "bonded": "C to 4 Ru; C to 1 Ru (×2); C to 3 Ru; C to 2 Ru; O to 2 Ru; O to 3 Ru"}, "top": {"eV_against_the_top_on_the_structures_mesh": 0.0, "parting_C13–H14_Å": 1.59, "forming_H14–O16_Å": 1.39, "bonded": "C to 4 Ru; C to 1 Ru (×2); C to 3 Ru; C to 2 Ru; H to 1 Ru; O to 2 Ru; O to 3 Ru"}, "after": {"eV_against_the_top_on_the_structures_mesh": -1.29, "parting_C13–H14_Å": 4.4, "forming_H14–O16_Å": 0.97, "bonded": "C to 4 Ru; C to 1 Ru (×2); C to 3 Ru; C to 2 Ru; O to 2 Ru; O to 3 Ru"}}, "at_the_top": {"bonds_to_the_slab_Å": {"C1–Ru(s)": [2.12, 2.12, 2.15, 2.16], "C2–Ru(s)": [2.24], "C7–Ru(s)": [2.03, 2.37, 2.48], "C8–Ru(s)": [2.25], "C13–Ru(s)": [2.14, 2.21], "H14–Ru(s)": [1.8], "O15–Ru(s)": [2.12, 2.15], "O16–Ru(s)": [2.05, 2.13, 2.18]}, "own_bonds_Å": {"C1–C2": 1.47, "C2–C3": 1.5, "C2–C7": 1.44, "C7–C8": 1.43, "C8–C9": 1.5, "C8–C13": 1.46, "C13–O15": 1.37}, "bader_charge_e": -2.09, "bader_charges_e": {"C1": -0.56, "C2": -0.04, "C3": 0.03, "C7": -0.28, "C8": -0.05, "C9": 0.03, "C13": 0.24, "O15": -1.01, "O16": -0.89}, "work_function_eV": {"clean": 5.2, "with_it": 4.42}, "d_band_centre_of_the_bonded_atoms_when_clean_eV": -1.38, "largest_move_of_a_slab_atom_Å": 0.11, "wavenumbers_cm-1": "1562i 97 122 138 153 173 195 223 255 269 281 299 323 369 394 397 418 448 473 482 521 552 709 806 845 882 934 986 996 1000 1041 1172 1235 1279 1344 1349 1399 1416 1422 1427 1434 1448 2924 2931 2991 2996 3026 3031", "structure_Å": "C1 0.00 0.00 0.89; C2 -0.94 0.31 1.97; C3 -0.59 0.98 3.27; H4 -1.42 1.58 3.66; H5 -0.33 0.22 4.03; H6 0.28 1.64 3.12; C7 -2.14 -0.39 1.60; C8 -3.51 -0.44 2.02; C9 -4.08 0.42 3.11; H10 -3.76 0.04 4.10; H11 -3.74 1.46 3.00; H12 -5.18 0.40 3.08; C13 -4.29 -1.46 1.34; H14 -3.62 -2.89 1.54; O15 -5.65 -1.46 1.52; O16 -3.01 -4.12 1.30; Ru(s) 1.26 1.29 -0.24; Ru(s) 1.20 -1.37 -0.25; Ru(s) -1.37 1.39 0.05; Ru(s) -1.39 -1.41 0.00; Ru(s) -3.66 0.00 -0.18; Ru(s) -3.69 -2.75 -0.26; Ru(s) -6.29 0.01 0.08; Ru(s) -6.36 -2.82 0.05; Ru(s) -3.66 -5.44 -0.23; Ru(s) -1.40 -4.08 0.03"}}, "run_times": ["a search for a fragment's poses with the learned potential PET-MAD (71 atoms): 495 s on 16 vCPUs (AMD EPYC).", "a search for a step's saddles with the learned potential PET-MAD (72 atoms): 1,247 s on 16 vCPUs (Intel Xeon).", "rev-vdW-DF2 search for a saddle and its ends in our DFT code, with the learned potential PET-MAD choosing the steps (72 atoms): 2,293 s on 16 vCPUs (Intel Xeon).", "rev-vdW-DF2 relaxation of a slab in our DFT code (56 atoms): 27 s on 16 vCPUs (AMD EPYC).", "rev-vdW-DF2 single point on a slab in our DFT code, with a search for lower electronic states, 3 runs (56 to 72 atoms): 19 to 515 s each on 16 vCPUs (AMD EPYC, Intel Xeon).", "r²SCAN+rVV10 single point on a slab in our DFT code, with a search for lower electronic states, 2 runs (56 to 72 atoms): 107 to 301 s each on 16 vCPUs (AMD EPYC, Intel Xeon).", "optB88-vdW single point on a slab in our DFT code, with a search for lower electronic states, 2 runs (56 to 72 atoms): 68 to 69 s each on 16 vCPUs (Intel Xeon).", "RPBE single point on a slab in our DFT code, with a search for lower electronic states, 2 runs (56 to 72 atoms): 29 to 49 s each on 16 vCPUs (AMD EPYC, Intel Xeon).", "searches for saddles and their ends with a learned potential, and not DFT (72 atoms): 21 s on one shared H100.", "rev-vdW-DF2 force constants of an adsorbate by finite differences in our DFT code, 3 runs (72 atoms): 640 to 1,053 s each on 16 vCPUs (AMD EPYC, Intel Xeon)."]}